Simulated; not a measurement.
{"formula": "NaGdFeH6", "space_group": "F-43m", "property": "refractive index and optical absorption", "method": {"name": "r²SCAN by independent particles, moved to HSE06's gap, without excitons, local fields, phonons or spin–orbit coupling", "program": "dft", "known_error": "In our test on pyrite, in which so large a shift was set by d levels, this method put the edge of absorption over 1 eV too high."}, "notes": ["In a magnet one shift for all transitions is crude, and those within an ion's own shell, which colour many such crystals, are missing. r²SCAN misplaces the f levels of Gd, so the transitions from or to them are unreliable.", "The onsets share the error of HSE06's gap. In our tests on eight compounds of Cr, Fe, Co or Ni without moments, HSE06's gap was always wider than the measured one, by 0.5 to 2.3 eV, about as much as it lay above plain r²SCAN's.", "The remaining notes are on the crystal's structure and ground state.", "The gap in r²SCAN is typically 20 to 30% too narrow, by our tests.", "r²SCAN can choose the wrong magnetic order, or give one to a crystal that really has none."], "caution": "Some of these results are doubtful; see the notes after them.", "structure": {"cell": {"a": 6.843}, "sites": [["Na", "4a", 0, 0, 0], ["Gd", "4b", 0.5, 0.5, 0.5], ["Fe", "4c", 0.25, 0.25, 0.25], ["H", "24g", 0.0184, 0.25, 0.25]], "relaxed_in": "r²SCAN", "starting_structure": "a calculated one, made by putting other elements into a structure from the Materials Project or the Crystallography Open Database and relaxing it with the learned potential PET-OMat"}, "values": {"refractive_index_at_long_wavelengths": 2.12, "electronic_permittivity": 4.48, "refractive_index_at_589_nm": 2.18, "abbe_number": 25, "onset_of_direct_absorption_at_1_per_μm_eV": 3.89, "onset_above_band_gap_eV": 0.09, "onset_of_direct_absorption_at_10_per_μm_eV": 4.48, "direct_absorption_at_589_nm_per_μm": 0, "efficiency_of_an_ideal_solar_cell_0.5_μm_thick_by_direct_absorption_percent": 0.1}, "ground_state": {"method": "r²SCAN", "program": "dft", "energy_above_hull_meV_per_atom": 0, "magnetic_order": "ferromagnetic"}, "notes_on_the_results": {"notes": ["The shift to HSE06's gap, of 1.81 eV, is probably set by d or f levels. It would then be false for the other transitions, and this spectrum far from the real one.", "Every transition is moved up by 1.81 eV, which makes the least direct gap 3.88 eV, as in HSE06. The band gap in HSE06 is 3.80 eV, and without phonons nothing is absorbed between the two.", "The transition across r²SCAN's least direct gap, at X, is weak: its Kane energy 2|p|²/m is 0.18 eV, as a mean over polarisations. That is summed over the 2 transitions within about 0.03 eV of the lowest. The first transition at that point whose mean Kane energy is 1 eV or more lies 2.33 eV higher.", "Up to 11 eV, the mean ε₂, smoothed by 0.1 eV, has peaks of 2.0 at 4.7 eV, 2.5 at 5.3 eV, 3.1 at 5.8 eV and 11 at 7.8 eV.", "If this gap lies between the filled and the empty d levels of Fe, HSE06 may overstate it, since in pyrite it sets such levels over 1 eV farther apart than GW does (Zhang and Jiang, 2021, Front. Chem. 9, 747972). The onsets would then be too high, and the index too low."]}, "run_times": {"this_property": ["HSE06 single point with band energies (9 atoms, 5×5×5 k-mesh, bands at 5 k-points, spin-polarised): 13 s on 16 vCPUs (AMD EPYC).", "r²SCAN single point with independent-particle optics (9 atoms, 8×8×8 k-mesh, 67 bands, k·p interpolation between the k-points, spin-polarised): 40 s on 4 vCPUs (Intel Xeon).", "r²SCAN single point with independent-particle optics (9 atoms, 8×8×8 k-mesh, 1 k-point for the optics, 30 empty bands, spin-polarised): 24 s on 4 vCPUs (Intel Xeon).", "Together these used 7.7 vCPU-minutes."]}}